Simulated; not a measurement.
{"formula": "BaMg2Se3", "space_group": "Immm", "property": "relaxed structure and formation energy", "method": {"name": "r²SCAN+rVV10", "program": "dft", "known_error": "On compounds with a large volume per atom in our tests, it missed measured formation enthalpies by 0.06 eV per atom and volumes by 1.7% on average. Its competing phases and elements may have used any of our builds. Put on one zero, their energies agreed within 0.13 meV per atom in nine of ten, but about one magnetic run in fifty ended in another state."}, "notes": ["A learned potential took the relaxation's first steps, and DFT finished it. No distortion of lower symmetry was looked for, except any that an order of spins or orbitals brings, so the crystal may be unstable against one.", "The hull is built from a list of measured and predicted phases of these elements, in the same method. Most of those were relaxed by a learned potential and then loosely by DFT, which in a few left the potential's cell as it was.", "A label such as Se1 counts that element's sites, in the structure's order.", "The formation energy is relative to bcc Ba, hcp Mg and trigonal Se.", "Our list of phases has no other structure of this formula, so none was compared.", "The gap in r²SCAN+rVV10 is typically 20 to 30% too narrow, by our tests."], "structure": {"cell": {"a": 4.222, "b": 5.46, "c": 13.593}, "sites": [["Ba", "2a", 0, 0, 0], ["Mg", "4i", 0, 0, 0.31], ["Se", "2c", 0.5, 0.5, 0], ["Se", "4j", 0.5, 0, 0.1963]], "relaxed_in": "r²SCAN+rVV10", "before_relaxation": {"source": "a calculated one from the Alexandria database", "space_group": "Immm", "cell": {"a": 4.285, "b": 5.522, "c": 13.734}, "sites": [["Ba", "2a", 0, 0, 0], ["Mg", "4i", 0, 0, 0.3097], ["Se", "2c", 0.5, 0.5, 0], ["Se", "4j", 0.5, 0, 0.197]]}}, "values": {"formation_energy_eV_per_atom": -1.751, "energy_above_hull_meV_per_atom": 34, "cohesive_energy_eV_per_atom": 4.08, "band_gap_eV": 1.97, "gap_is_direct": false, "least_direct_gap_eV": 2.3, "density_g_per_cm3": 4.48, "volume_Å3_per_atom": 26.11, "magnetic_order": "none", "dimensions_of_bonding": 3, "is_polar": false, "nearest_neighbours_Å": {"Mg–Se": 2.58, "Ba–Se": 3.4}, "neighbours": {"Ba": "8 Se (4 at 3.40 and 4 at 3.45 Å) [BaSe₈ cube]", "Mg": "5 Se (1 at 2.58, 2 at 2.62 and 2 at 2.73 Å) [MgSe₅ trigonal bipyramid]", "Se1": "2 Mg at 2.58 Å (180° apart) and 4 Ba at 3.45 Å", "Se2": "4 Mg (2 at 2.62 and 2 at 2.73 Å) and 2 Ba at 3.40 Å"}, "shortest_distances_of_other_pairs_Å": {"Mg–Mg": 3.82}, "lowest_mixture_of_other_formulas": [{"formula": "MgSe", "space_group": "Fm-3m", "share_of_atoms": 0.5, "formation_energy_eV_per_atom": -1.473, "structure_is_from": "the Materials Project"}, {"formula": "Ba2MgSe3", "space_group": "Pnma", "share_of_atoms": 0.5, "formation_energy_eV_per_atom": -2.096, "structure_is_by_analogy": true}], "energy_above_that_mixture_meV_per_atom": 34}, "notes_on_the_results": {"notes": ["Through its 8 Se, Ba shares faces with 2 Ba, edges with 2 Ba and 10 Mg, and corners with 4 Ba and 4 Mg. Through its 5 Se, Mg shares edges with 5 Ba and 4 Mg, and corners with 2 Ba and 5 Mg (Mg–Se–Mg 108 to 180°).", "The relaxed crystal is itself among the listed phases, one from Alexandria.", "No moments survive from a start with parallel spins.", "The band gap is indirect, from Γ to the zone-boundary point k = (0, 0, 1). The least direct gap lies at the zone-boundary point k = (0, 0, 1). Here k is in the reciprocal axes of the conventional cell."]}, "run_times": {"relaxation_and_ground_state": ["The learned potential PET-MAD, first guess at the structure, which DFT may not use (6 atoms): 8 s on 4 vCPUs (Intel Xeon).", "r²SCAN+rVV10 single point, 2 runs (6 atoms): 10 s (240 k-points) and 11 s (72 k-points, spin-polarised) on 4 vCPUs (Intel Xeon).", "r²SCAN+rVV10 relaxation (6 atoms, 72 k-points, 5 steps): 7 s on 4 vCPUs (Intel Xeon 6975P-C).", "r²SCAN+rVV10 single point with band energies, 2 runs (6 atoms, 72 k-points): 6 s (bands at 8 k-points) and 8 s (bands at 78 k-points) on 4 vCPUs.", "Together these used 3.3 vCPU-minutes."]}}